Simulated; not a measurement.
{"formula": "Sc3Cu", "space_group": "Cmcm", "property": "Bader charges", "method": {"name": "r²SCAN, with Bader's analysis of the density", "program": "our DFT code", "known_error": "In our tests on over 100 crystals, our DFT code's and VASP's mean charges of an element differed by 0.01 e in the median, and by about 0.3 e at most, in perchlorates, where our DFT code's match a calculation with all the electrons."}, "notes": ["A Bader charge is not an oxidation state: in a salt it's usually smaller, and in an alloy it also counts how the atoms share the space.", "Our own script averages the atoms' charges, and gives any maximum of the density on a bond between two like atoms of a non-metal or metalloid to those atoms.", "Electrons between the atoms, as in an electride, count as an atom's unless the density has a maximum there."], "caution": "Some of these results are doubtful; see the notes after them.", "values": {"mean_charges_e": {"Sc": null, "Cu": -2.52}, "mean_basin_volumes_Å3": {"Sc": 17.0, "Cu": 30.9}, "electrons_outside_the_atoms_per_formula_unit": null}, "structure": {"cell": {"a": 3.345, "b": 11.47, "c": 8.875}, "sites": [["Sc", "4c", 0, 0.0645, 0.25], ["Sc", "8f", 0, 0.3642, 0.0603], ["Cu", "4c", 0, 0.7515, 0.25]], "relaxed_in": "r²SCAN", "starting_structure": "a calculated one from the Alexandria database"}, "ground_state": {"method": "r²SCAN", "program": "our DFT code", "energy_above_hull_meV_per_atom": 49, "magnetic_order": "ferromagnetic", "kind_of_order_is_decided_in_this_method": false}, "notes_on_the_results": {"notes": ["The density has maxima away from the nuclei, whose 0.35 electrons per formula unit belong to no atom.", "Some are so faint that a small change of the density could remove them. Sc has +0.96 e with them and about +0.84 without, so its charge is not settled.", "The basins leave out 4% of the cell, where the density is under 0.001 electrons per bohr³ or belongs to no atom.", "The remaining notes are on the crystal's structure and ground state.", "Another structure of this formula, one from Alexandria in space group Pnma, lies 29 meV per atom below the crystal.", "The magnetic order is undecided, since the lowest states are too close to rank with confidence. DFT often gives a metal weak moments that the real one lacks, so this one's may not be real."]}, "run_times": {"this_property": ["Our DFT code, r²SCAN single point with Bader charges (8 atoms, 640 k-points, spin-polarised): 43 s on 16 vCPUs (AMD EPYC)."]}}